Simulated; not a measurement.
{"material": "amorphous Al₀.₇Sc₀.₃O₁.₅ on GaN", "family": "amorphous insulators on GaN and silicon carbide", "design": {"channel": "GaN", "host": "Al", "guest": "Sc", "share": 0.3, "nitrogen": 0}, "what": "one periodic stack of amorphous Al₀.₇Sc₀.₃O₁.₅ and GaN(0001), with two interfaces", "formula": "Al35Ga120Sc15H18N120O84", "method": "Quenched from the melt with the learned potential PET-MAD, and partly relaxed in r²SCAN with the channel's inner planes held. The barriers use this stack's line-up, HSE06 edges for the channel, and dielectric-dependent PBE0 edges for the vibrating glass. The channel is two mirrored halves, whose backs are capped with hydrogen and face each other across a gap.", "check_against_measurements": {"summary": "Barriers for holes were compared with 18 photoemission values from three groups, mostly of simple oxides on GaN. A change of insulator within one group's values was 0.63 eV off, against 1.03 eV for predicting no change, but among the metal oxides alone it was hardly better than predicting no change. Barriers for electrons failed the same check (1.6 eV off, no better than no change), and oxynitrides, the interface's own dipole and the other properties are unchecked.", "properties": {"barrier for holes": {"bar": "missed, with an error in a change of 0.63 eV, where 0.5 was allowed and predicting no change gives 1.03", "least_change_taken_as_resolved": "0.65 eV"}}, "failed": {"barrier for electrons": "an error in a change of 1.63 eV, against a bar of 0.50 and 1.60 for predicting no change"}}, "known_limit": "Against 12 measured cases on GaN and SiC, ten of this method's conduction edges were within about 0.8 eV, as often high as low. MgO's was about 3 eV too low, and that of an oxide of Al and Ti 1.5 eV too high. So a change in the barrier for electrons between insulators was no better than predicting none.", "caveats": ["By our own rule, a cell is partly crystallised if its cations' strongest Bragg peak is over half a perfect crystal's. Glassy ones have 0.15 to 0.4 of it, and some lie between.", "The hybrid's gaps of these glasses can miss those of real films by about 2 eV either way. Silica's is 9.9 eV against a measured 8.9 (Afanas'ev and Stesmans, 2000), and MgO's barriers on GaN are 2.3 eV for holes and 0.1 for electrons, against a measured 1.2 and 2.8 (Supardan and colleagues, 2019)."], "against_photoemission": "This very pair wasn't compared. In the check's Al₂O₃ on GaN, the insulator's conduction edge over the channel's valence edge is 0.13 eV above the median of 3 series of measurements (whose values span 0.8 eV), and the barrier for holes is within 0.1 eV of the median of 2 series of measurements (whose values span 0.8 eV). This design may miss by another amount.", "quench_ps": 14.1, "partly_crystallised": false, "strongest_bragg_peak_of_the_cations": 0.36, "barriers_ev": {"electrons": 2.339, "holes": 1.285}, "r2scan_gap_at_one_k_point_ev": 2.03, "largest_force_left_ev_angstrom": 0.027, "structure_from_learned_potential": {"lattice_angstrom": [[9.567, 5.524, 0.0], [-9.567, 5.524, 0.0], [0.0, 0.0, 45.779]], "sites_fractional": [["Ga", 0.0012, 0.4951, 0.6153], ["Ga", 0.1691, 0.833, 0.6144], ["Ga", 0.0015, 0.9947, 0.6135], ["Ga", 0.1731, 0.3329, 0.6117], ["Ga", 0.3374, 0.6639, 0.615], ["Ga", 0.3343, 0.163, 0.6123], ["Ga", 0.502, 0.4978, 0.6113], ["Ga", 0.6698, 0.8311, 0.6111], ["Ga", 0.4987, 0.9939, 0.6132], ["Ga", 0.67, 0.3299, 0.6129], ["Ga", 0.8426, 0.663, 0.6139], ["Ga", 0.8362, 0.162, 0.6115], ["N", 0.1692, 0.6641, 0.6013], ["N", 0.3353, 0.9966, 0.5987], ["N", 0.1677, 0.1628, 0.599], ["N", 0.3378, 0.5013, 0.598], ["N", 0.501, 0.8301, 0.599], ["N", 0.5029, 0.3306, 0.5988], ["N", 0.6737, 0.6638, 0.5995], ["N", 0.8362, 0.9966, 0.5978], ["N", 0.6665, 0.1612, 0.5994], ["N", 0.8363, 0.4957, 0.5991], ["N", 0.0032, 0.8291, 0.5988], ["N", 0.0032, 0.3313, 0.599], ["Ga", 0.167, 0.6663, 0.5575], ["Ga", 0.3333, 0.9991, 0.5563], ["Ga", 0.1664, 0.1658, 0.5563], ["Ga", 0.3338, 0.5008, 0.5559], ["Ga", 0.4995, 0.8327, 0.5563], ["Ga", 0.5004, 0.3328, 0.5561], ["Ga", 0.6683, 0.6663, 0.5563], ["Ga", 0.8341, 0.9998, 0.5558], ["Ga", 0.6662, 0.1656, 0.5564], ["Ga", 0.8341, 0.4997, 0.5565], ["Ga", 0.0005, 0.8327, 0.5564], ["Ga", 0.0004, 0.3338, 0.5564], ["N", 0.0, 0.5, 0.5422], ["N", 0.1667, 0.8333, 0.5422], ["N", 0.0, 0.0, 0.5422], ["N", 0.1667, 0.3333, 0.5422], ["N", 0.3333, 0.6667, 0.5422], ["N", 0.3333, 0.1667, 0.5422], ["N", 0.5, 0.5, 0.5422], ["N", 0.6667, 0.8333, 0.5422], ["N", 0.5, 0.0, 0.5422], ["N", 0.6667, 0.3333, 0.5422], ["N", 0.8333, 0.6667, 0.5422], ["N", 0.8333, 0.1667, 0.5422], ["Ga", 0.0, 0.5, 0.4994], ["Ga", 0.1667, 0.8333, 0.4994], ["Ga", 0.0, 0.0, 0.4994], ["Ga", 0.1667, 0.3333, 0.4994], ["Ga", 0.3333, 0.6667, 0.4994], ["Ga", 0.3333, 0.1667, 0.4994], ["Ga", 0.5, 0.5, 0.4994], ["Ga", 0.6667, 0.8333, 0.4994], ["Ga", 0.5, 0.0, 0.4994], ["Ga", 0.6667, 0.3333, 0.4994], ["Ga", 0.8333, 0.6667, 0.4994], ["Ga", 0.8333, 0.1667, 0.4994], ["N", 0.1667, 0.6667, 0.4854], ["N", 0.3333, 1.0, 0.4854], ["N", 0.1667, 0.1667, 0.4854], ["N", 0.3333, 0.5, 0.4854], ["N", 0.5, 0.8333, 0.4854], ["N", 0.5, 0.3333, 0.4854], ["N", 0.6667, 0.6667, 0.4854], ["N", 0.8333, 1.0, 0.4854], ["N", 0.6667, 0.1667, 0.4854], ["N", 0.8333, 0.5, 0.4854], ["N", 0.0, 0.8333, 0.4854], ["N", 1.0, 0.3333, 0.4854], ["Ga", 0.1667, 0.6667, 0.4427], ["Ga", 0.3333, 1.0, 0.4427], ["Ga", 0.1667, 0.1667, 0.4427], ["Ga", 0.3333, 0.5, 0.4427], ["Ga", 0.5, 0.8333, 0.4427], ["Ga", 0.5, 0.3333, 0.4427], ["Ga", 0.6667, 0.6667, 0.4427], ["Ga", 0.8333, 1.0, 0.4427], ["Ga", 0.6667, 0.1667, 0.4427], ["Ga", 0.8333, 0.5, 0.4427], ["Ga", 0.0, 0.8333, 0.4427], ["Ga", 1.0, 0.3333, 0.4427], ["N", 0.0, 0.5, 0.4287], ["N", 0.1667, 0.8333, 0.4287], ["N", 0.0, 0.0, 0.4287], ["N", 0.1667, 0.3333, 0.4287], ["N", 0.3333, 0.6667, 0.4287], ["N", 0.3333, 0.1667, 0.4287], ["N", 0.5, 0.5, 0.4287], ["N", 0.6667, 0.8333, 0.4287], ["N", 0.5, 0.0, 0.4287], ["N", 0.6667, 0.3333, 0.4287], ["N", 0.8333, 0.6667, 0.4287], ["N", 0.8333, 0.1667, 0.4287], ["Ga", 0.0, 0.5, 0.386], ["Ga", 0.1667, 0.8333, 0.386], ["Ga", 0.0, 0.0, 0.386], ["Ga", 0.1667, 0.3333, 0.386], ["Ga", 0.3333, 0.6667, 0.386], ["Ga", 0.3333, 0.1667, 0.386], ["Ga", 0.5, 0.5, 0.386], ["Ga", 0.6667, 0.8333, 0.386], ["Ga", 0.5, 0.0, 0.386], ["Ga", 0.6667, 0.3333, 0.386], ["Ga", 0.8333, 0.6667, 0.386], ["Ga", 0.8333, 0.1667, 0.386], ["N", 0.1667, 0.6667, 0.372], ["N", 0.3333, 1.0, 0.372], ["N", 0.1667, 0.1667, 0.372], ["N", 0.3333, 0.5, 0.372], ["N", 0.5, 0.8333, 0.372], ["N", 0.5, 0.3333, 0.372], ["N", 0.6667, 0.6667, 0.372], ["N", 0.8333, 1.0, 0.372], ["N", 0.6667, 0.1667, 0.372], ["N", 0.8333, 0.5, 0.372], ["N", 0.0, 0.8333, 0.372], ["N", 1.0, 0.3333, 0.372], ["H", 0.3333, 1.0, 0.3497], ["H", 0.1667, 0.1667, 0.3497], ["H", 0.3333, 0.5, 0.3497], ["H", 0.5, 0.8333, 0.3497], ["H", 0.6667, 0.6667, 0.3497], ["H", 0.6667, 0.1667, 0.3497], ["H", 0.8333, 0.5, 0.3497], ["H", 0.0, 0.8333, 0.3497], ["H", 1.0, 0.3333, 0.3497], ["Ga", 0.9951, 0.4955, 0.0001], ["Ga", 0.1611, 0.8306, 0.0028], ["Ga", 0.9987, 0.9997, 0.0011], ["Ga", 0.1653, 0.3313, 0.0003], ["Ga", 0.3274, 0.6666, 0.0031], ["Ga", 0.3292, 0.1656, 0.0012], ["Ga", 0.4999, 0.5001, 0.9979], ["Ga", 0.6613, 0.8311, 0.0014], ["Ga", 0.4971, 0.001, 0.0008], ["Ga", 0.6627, 0.3323, 0.9975], ["Ga", 0.8293, 0.6679, 0.0001], ["Ga", 0.8283, 0.1636, 0.9987], ["N", 0.16, 0.6637, 0.016], ["N", 0.33, 0.9977, 0.0145], ["N", 0.1631, 0.1642, 0.0152], ["N", 0.3327, 0.4995, 0.0129], ["N", 0.4974, 0.8351, 0.015], ["N", 0.4985, 0.3347, 0.0135], ["N", 0.6622, 0.6647, 0.0141], ["N", 0.8299, 0.998, 0.0134], ["N", 0.6653, 0.1669, 0.0132], ["N", 0.828, 0.4995, 0.0127], ["N", 0.9947, 0.8331, 0.0149], ["N", 0.9958, 0.3278, 0.0136], ["Ga", 0.1654, 0.6659, 0.0577], ["Ga", 0.3334, 1.0, 0.0571], ["Ga", 0.1664, 0.1663, 0.0573], ["Ga", 0.3339, 0.4993, 0.0564], ["Ga", 0.5, 0.8341, 0.0573], ["Ga", 0.5007, 0.3343, 0.0561], ["Ga", 0.6659, 0.6658, 0.0567], ["Ga", 0.8331, 0.0003, 0.0566], ["Ga", 0.6671, 0.1674, 0.0563], ["Ga", 0.8324, 0.4997, 0.056], ["Ga", 0.9989, 0.8333, 0.0573], ["Ga", 0.9995, 0.3325, 0.0564], ["N", 0.0, 0.5, 0.0707], ["N", 0.1667, 0.8333, 0.0707], ["N", 0.0, 0.0, 0.0707], ["N", 0.1667, 0.3333, 0.0707], ["N", 0.3333, 0.6667, 0.0707], ["N", 0.3333, 0.1667, 0.0707], ["N", 0.5, 0.5, 0.0707], ["N", 0.6667, 0.8333, 0.0707], ["N", 0.5, 0.0, 0.0707], ["N", 0.6667, 0.3333, 0.0707], ["N", 0.8333, 0.6667, 0.0707], ["N", 0.8333, 0.1667, 0.0707], ["Ga", 0.0, 0.5, 0.1135], ["Ga", 0.1667, 0.8333, 0.1135], ["Ga", 0.0, 0.0, 0.1135], ["Ga", 0.1667, 0.3333, 0.1135], ["Ga", 0.3333, 0.6667, 0.1135], ["Ga", 0.3333, 0.1667, 0.1135], ["Ga", 0.5, 0.5, 0.1135], ["Ga", 0.6667, 0.8333, 0.1135], ["Ga", 0.5, 0.0, 0.1135], ["Ga", 0.6667, 0.3333, 0.1135], ["Ga", 0.8333, 0.6667, 0.1135], ["Ga", 0.8333, 0.1667, 0.1135], ["N", 0.1667, 0.6667, 0.1274], ["N", 0.3333, 1.0, 0.1274], ["N", 0.1667, 0.1667, 0.1274], ["N", 0.3333, 0.5, 0.1274], ["N", 0.5, 0.8333, 0.1274], ["N", 0.5, 0.3333, 0.1274], ["N", 0.6667, 0.6667, 0.1274], ["N", 0.8333, 1.0, 0.1274], ["N", 0.6667, 0.1667, 0.1274], ["N", 0.8333, 0.5, 0.1274], ["N", 0.0, 0.8333, 0.1274], ["N", 1.0, 0.3333, 0.1274], ["Ga", 0.1667, 0.6667, 0.1702], ["Ga", 0.3333, 1.0, 0.1702], ["Ga", 0.1667, 0.1667, 0.1702], ["Ga", 0.3333, 0.5, 0.1702], ["Ga", 0.5, 0.8333, 0.1702], ["Ga", 0.5, 0.3333, 0.1702], ["Ga", 0.6667, 0.6667, 0.1702], ["Ga", 0.8333, 1.0, 0.1702], ["Ga", 0.6667, 0.1667, 0.1702], ["Ga", 0.8333, 0.5, 0.1702], ["Ga", 0.0, 0.8333, 0.1702], ["Ga", 1.0, 0.3333, 0.1702], ["N", 0.0, 0.5, 0.1842], ["N", 0.1667, 0.8333, 0.1842], ["N", 0.0, 0.0, 0.1842], ["N", 0.1667, 0.3333, 0.1842], ["N", 0.3333, 0.6667, 0.1842], ["N", 0.3333, 0.1667, 0.1842], ["N", 0.5, 0.5, 0.1842], ["N", 0.6667, 0.8333, 0.1842], ["N", 0.5, 0.0, 0.1842], ["N", 0.6667, 0.3333, 0.1842], ["N", 0.8333, 0.6667, 0.1842], ["N", 0.8333, 0.1667, 0.1842], ["Ga", 0.0, 0.5, 0.2269], ["Ga", 0.1667, 0.8333, 0.2269], ["Ga", 0.0, 0.0, 0.2269], ["Ga", 0.1667, 0.3333, 0.2269], ["Ga", 0.3333, 0.6667, 0.2269], ["Ga", 0.3333, 0.1667, 0.2269], ["Ga", 0.5, 0.5, 0.2269], ["Ga", 0.6667, 0.8333, 0.2269], ["Ga", 0.5, 0.0, 0.2269], ["Ga", 0.6667, 0.3333, 0.2269], ["Ga", 0.8333, 0.6667, 0.2269], ["Ga", 0.8333, 0.1667, 0.2269], ["N", 0.1667, 0.6667, 0.2409], ["N", 0.3333, 1.0, 0.2409], ["N", 0.1667, 0.1667, 0.2409], ["N", 0.3333, 0.5, 0.2409], ["N", 0.5, 0.8333, 0.2409], ["N", 0.5, 0.3333, 0.2409], ["N", 0.6667, 0.6667, 0.2409], ["N", 0.8333, 1.0, 0.2409], ["N", 0.6667, 0.1667, 0.2409], ["N", 0.8333, 0.5, 0.2409], ["N", 0.0, 0.8333, 0.2409], ["N", 1.0, 0.3333, 0.2409], ["H", 0.3333, 1.0, 0.2632], ["H", 0.1667, 0.1667, 0.2632], ["H", 0.3333, 0.5, 0.2632], ["H", 0.5, 0.8333, 0.2632], ["H", 0.6667, 0.6667, 0.2632], ["H", 0.6667, 0.1667, 0.2632], ["H", 0.8333, 0.5, 0.2632], ["H", 0.0, 0.8333, 0.2632], ["H", 1.0, 0.3333, 0.2632], ["O", 0.1331, 0.926, 0.8001], ["O", 0.4031, 0.4029, 0.7035], ["O", 0.8462, 0.3213, 0.6982], ["O", 0.6215, 0.5762, 0.7472], ["O", 0.0183, 0.5054, 0.9614], ["O", 0.9941, 0.9324, 0.7415], ["Sc", 0.6723, 0.1593, 0.6774], ["O", 0.6962, 0.2229, 0.9067], ["O", 0.354, 0.2836, 0.8139], ["O", 0.8559, 0.6471, 0.6555], ["Al", 0.307, 0.9823, 0.7862], ["O", 0.2041, 0.3269, 0.7613], ["O", 0.7069, 0.88, 0.8491], ["O", 0.6716, 0.321, 0.6537], ["Al", 0.8393, 0.693, 0.8906], ["Sc", 0.6893, 0.6653, 0.6753], ["Al", 0.4868, 0.2577, 0.8245], ["O", 0.2384, 0.1994, 0.897], ["Al", 0.6607, 0.6821, 0.9428], ["O", 0.1935, 0.3568, 0.6512], ["O", 0.7614, 0.5253, 0.9062], ["O", 0.4824, 0.2624, 0.9162], ["Al", 0.2419, 0.2197, 0.7837], ["O", 0.1784, 0.8658, 0.6543], ["O", 0.187, 0.6963, 0.9134], ["Al", 0.3414, 0.906, 0.8434], ["O", 0.6743, 0.9775, 0.6912], ["Al", 0.8071, 0.0566, 0.8592], ["O", 0.229, 0.7477, 0.8627], ["O", 0.4418, 0.8451, 0.7113], ["O", 0.3058, 0.8338, 0.8075], ["O", 0.4799, 0.7833, 0.9121], ["Al", 0.4784, 0.8301, 0.9473], ["O", 0.1848, 0.7099, 0.7495], ["O", 0.5235, 0.6675, 0.696], ["O", 0.9829, 0.108, 0.8565], ["O", 0.1938, 0.4524, 0.6995], ["Sc", 0.6313, 0.2164, 0.7753], ["O", 0.1183, 0.8022, 0.9628], ["O", 0.0119, 0.8094, 0.9081], ["O", 0.8452, 0.1428, 0.958], ["Al", 0.0142, 0.1621, 0.9464], ["Sc", 0.0163, 0.9741, 0.8286], ["O", 0.3265, 0.9968, 0.9124], ["O", 0.7174, 0.9007, 0.7457], ["Al", 0.1494, 0.6632, 0.9494], ["O", 0.6425, 0.6217, 0.8154], ["O", 0.9235, 0.1736, 0.7501], ["Al", 0.3923, 0.1217, 0.7329], ["Sc", 0.4984, 0.3285, 0.6758], ["Al", 0.9055, 0.021, 0.7322], ["O", 0.6492, 0.3027, 0.9583], ["O", 0.9521, 0.1141, 0.6979], ["O", 0.1702, 0.2945, 0.961], ["O", 0.9721, 0.9648, 0.6524], ["Al", 0.8041, 0.3345, 0.8254], ["Sc", 0.3035, 0.62, 0.8898], ["O", 0.9822, 0.216, 0.9124], ["O", 0.8342, 0.1438, 0.6519], ["O", 0.522, 0.5162, 0.9564], ["O", 0.1728, 0.518, 0.8002], ["Sc", 0.1316, 0.2883, 0.8808], ["Al", 0.6145, 0.9586, 0.7279], ["Al", 0.8564, 0.2863, 0.7365], ["Al", 0.5753, 0.7215, 0.8313], ["Al", 0.6144, 0.819, 0.8861], ["Al", 0.9929, 0.5849, 0.745], ["O", 0.3512, 0.158, 0.6523], ["O", 0.2412, 0.9446, 0.7062], ["Al", 0.5128, 0.8116, 0.6759], ["O", 0.3691, 0.6631, 0.6553], ["O", 0.3188, 0.7055, 0.964], ["O", 0.7312, 0.0098, 0.8957], ["O", 0.6749, 0.1337, 0.739], ["O", 0.918, 0.5083, 0.8338], ["Al", 0.6083, 0.1419, 0.8718], ["O", 0.8684, 0.8383, 0.7977], ["O", 0.8013, 0.4181, 0.749], ["O", 0.5003, 0.2169, 0.862], ["O", 0.4797, 0.1478, 0.6972], ["O", 0.9783, 0.4682, 0.655], ["Al", 0.1959, 0.4469, 0.7372], ["Al", 0.9999, 0.8501, 0.7727], ["Al", 0.3388, 0.4927, 0.6732], ["O", 0.8884, 0.7412, 0.8537], ["O", 0.619, 0.8053, 0.9612], ["O", 0.5317, 0.284, 0.7478], ["Al", 0.6691, 0.3622, 0.9216], ["O", 0.9703, 0.632, 0.7072], ["Sc", 0.3451, 0.3378, 0.9322], ["O", 0.1454, 0.4617, 0.8635], ["O", 0.7119, 0.7417, 0.9059], ["O", 0.3343, 0.1612, 0.9619], ["O", 0.0323, 0.4366, 0.7467], ["Al", 0.2963, 0.8437, 0.7267], ["O", 0.8316, 0.8316, 0.6949], ["O", 0.4769, 0.6759, 0.8633], ["O", 0.5214, 0.7552, 0.797], ["O", 0.2894, 0.451, 0.9089], ["O", 0.6648, 0.3603, 0.8135], ["O", 0.277, 0.1079, 0.762], ["Sc", 0.0257, 0.2839, 0.785], ["Sc", 0.823, 0.6265, 0.8172], ["Al", 0.8606, 0.4966, 0.6791], ["O", 0.6685, 0.8278, 0.6518], ["Al", 0.3388, 0.0072, 0.6707], ["O", 0.005, 0.0006, 0.9581], ["Al", 0.4369, 0.1124, 0.9412], ["O", 0.4803, 0.975, 0.6552], ["O", 0.9387, 0.6676, 0.7731], ["Al", 0.8355, 0.9819, 0.6719], ["Sc", 0.3201, 0.6864, 0.7814], ["O", 0.499, 0.9712, 0.862], ["O", 0.3643, 0.5891, 0.7474], ["Sc", 0.0146, 0.8295, 0.6848], ["O", 0.4971, 0.4926, 0.6521], ["Al", 0.6678, 0.4483, 0.7357], ["Al", 0.8016, 0.1544, 0.9198], ["Sc", 0.6774, 0.7457, 0.7754], ["Al", 0.1878, 0.8378, 0.8932], ["O", 0.493, 0.9949, 0.9587], ["Al", 0.9964, 0.8409, 0.9454], ["O", 0.8248, 0.7165, 0.96], ["O", 0.3996, 0.9779, 0.7532], ["Sc", 0.0183, 0.3102, 0.6762], ["O", 0.4634, 0.1068, 0.805], ["O", 0.2379, 0.9788, 0.8614], ["O", 0.6898, 0.4794, 0.6972], ["O", 0.8282, 0.2603, 0.794], ["Al", 0.3442, 0.1306, 0.8858], ["O", 0.7667, 0.1969, 0.8514], ["Al", 0.4763, 0.5548, 0.7262], ["Sc", 0.1196, 0.5807, 0.8357], ["O", 0.0727, 0.1417, 0.8016]]}, "structure_after_r2scan": {"lattice_angstrom": [[9.567, 5.524, 0.0], [-9.567, 5.524, 0.0], [0.0, 0.0, 45.779]], "sites_fractional": [["Ga", 0.0001, 0.4967, 0.615], ["Ga", 0.1684, 0.8349, 0.6139], ["Ga", 0.0006, 0.9963, 0.6132], ["Ga", 0.1726, 0.3349, 0.6117], ["Ga", 0.337, 0.666, 0.6147], ["Ga", 0.3337, 0.1646, 0.612], ["Ga", 0.5012, 0.4996, 0.6112], ["Ga", 0.6693, 0.8333, 0.6112], ["Ga", 0.4978, 0.9957, 0.6132], ["Ga", 0.6686, 0.3312, 0.6128], ["Ga", 0.8414, 0.6643, 0.6137], ["Ga", 0.8358, 0.1639, 0.6115], ["N", 0.1685, 0.6656, 0.6011], ["N", 0.3351, 0.9985, 0.5984], ["N", 0.1673, 0.1647, 0.599], ["N", 0.3373, 0.503, 0.5979], ["N", 0.5007, 0.8321, 0.5989], ["N", 0.5021, 0.3324, 0.5987], ["N", 0.673, 0.6658, 0.5996], ["N", 0.8355, 0.9984, 0.5978], ["N", 0.6659, 0.1627, 0.5993], ["N", 0.8351, 0.497, 0.599], ["N", 0.0021, 0.8306, 0.5987], ["N", 0.0027, 0.3329, 0.599], ["Ga", 0.1669, 0.6665, 0.5575], ["Ga", 0.3334, 0.9994, 0.5562], ["Ga", 0.1664, 0.1662, 0.5564], ["Ga", 0.3338, 0.501, 0.5559], ["Ga", 0.4995, 0.8331, 0.5564], ["Ga", 0.5004, 0.3331, 0.5562], ["Ga", 0.6683, 0.6666, 0.5565], ["Ga", 0.8341, 1.0, 0.5558], ["Ga", 0.6661, 0.1658, 0.5565], ["Ga", 0.8339, 0.4999, 0.5565], ["Ga", 0.0003, 0.8329, 0.5564], ["Ga", 0.0005, 0.3339, 0.5565], ["N", 0.0, 0.5, 0.5422], ["N", 0.1667, 0.8333, 0.5422], ["N", 0.0, 0.0, 0.5422], ["N", 0.1667, 0.3333, 0.5422], ["N", 0.3333, 0.6667, 0.5422], ["N", 0.3333, 0.1667, 0.5422], ["N", 0.5, 0.5, 0.5422], ["N", 0.6667, 0.8333, 0.5422], ["N", 0.5, 0.0, 0.5422], ["N", 0.6667, 0.3333, 0.5422], ["N", 0.8333, 0.6667, 0.5422], ["N", 0.8333, 0.1667, 0.5422], ["Ga", 0.0, 0.5, 0.4994], ["Ga", 0.1667, 0.8333, 0.4994], ["Ga", 0.0, 0.0, 0.4994], ["Ga", 0.1667, 0.3333, 0.4994], ["Ga", 0.3333, 0.6667, 0.4994], ["Ga", 0.3333, 0.1667, 0.4994], ["Ga", 0.5, 0.5, 0.4994], ["Ga", 0.6667, 0.8333, 0.4994], ["Ga", 0.5, 0.0, 0.4994], ["Ga", 0.6667, 0.3333, 0.4994], ["Ga", 0.8333, 0.6667, 0.4994], ["Ga", 0.8333, 0.1667, 0.4994], ["N", 0.1667, 0.6667, 0.4854], ["N", 0.3333, 1.0, 0.4854], ["N", 0.1667, 0.1667, 0.4854], ["N", 0.3333, 0.5, 0.4854], ["N", 0.5, 0.8333, 0.4854], ["N", 0.5, 0.3333, 0.4854], ["N", 0.6667, 0.6667, 0.4854], ["N", 0.8333, 1.0, 0.4854], ["N", 0.6667, 0.1667, 0.4854], ["N", 0.8333, 0.5, 0.4854], ["N", 0.0, 0.8333, 0.4854], ["N", 1.0, 0.3333, 0.4854], ["Ga", 0.1667, 0.6667, 0.4427], ["Ga", 0.3333, 1.0, 0.4427], ["Ga", 0.1667, 0.1667, 0.4427], ["Ga", 0.3333, 0.5, 0.4427], ["Ga", 0.5, 0.8333, 0.4427], ["Ga", 0.5, 0.3333, 0.4427], ["Ga", 0.6667, 0.6667, 0.4427], ["Ga", 0.8333, 1.0, 0.4427], ["Ga", 0.6667, 0.1667, 0.4427], ["Ga", 0.8333, 0.5, 0.4427], ["Ga", 0.0, 0.8333, 0.4427], ["Ga", 1.0, 0.3333, 0.4427], ["N", 0.0, 0.5, 0.4287], ["N", 0.1667, 0.8333, 0.4287], ["N", 0.0, 0.0, 0.4287], ["N", 0.1667, 0.3333, 0.4287], ["N", 0.3333, 0.6667, 0.4287], ["N", 0.3333, 0.1667, 0.4287], ["N", 0.5, 0.5, 0.4287], ["N", 0.6667, 0.8333, 0.4287], ["N", 0.5, 0.0, 0.4287], ["N", 0.6667, 0.3333, 0.4287], ["N", 0.8333, 0.6667, 0.4287], ["N", 0.8333, 0.1667, 0.4287], ["Ga", 0.0, 0.5, 0.386], ["Ga", 0.1667, 0.8333, 0.386], ["Ga", 0.0, 0.0, 0.386], ["Ga", 0.1667, 0.3333, 0.386], ["Ga", 0.3333, 0.6667, 0.386], ["Ga", 0.3333, 0.1667, 0.386], ["Ga", 0.5, 0.5, 0.386], ["Ga", 0.6667, 0.8333, 0.386], ["Ga", 0.5, 0.0, 0.386], ["Ga", 0.6667, 0.3333, 0.386], ["Ga", 0.8333, 0.6667, 0.386], ["Ga", 0.8333, 0.1667, 0.386], ["N", 0.1667, 0.6667, 0.372], ["N", 0.3333, 1.0, 0.372], ["N", 0.1667, 0.1667, 0.372], ["N", 0.3333, 0.5, 0.372], ["N", 0.5, 0.8333, 0.372], ["N", 0.5, 0.3333, 0.372], ["N", 0.6667, 0.6667, 0.372], ["N", 0.8333, 1.0, 0.372], ["N", 0.6667, 0.1667, 0.372], ["N", 0.8333, 0.5, 0.372], ["N", 0.0, 0.8333, 0.372], ["N", 1.0, 0.3333, 0.372], ["H", 0.3333, 1.0, 0.3497], ["H", 0.1667, 0.1667, 0.3497], ["H", 0.3333, 0.5, 0.3497], ["H", 0.5, 0.8333, 0.3497], ["H", 0.6667, 0.6667, 0.3497], ["H", 0.6667, 0.1667, 0.3497], ["H", 0.8333, 0.5, 0.3497], ["H", 0.0, 0.8333, 0.3497], ["H", 1.0, 0.3333, 0.3497], ["Ga", 0.997, 0.4986, 0.9995], ["Ga", 0.1627, 0.8339, 0.0027], ["Ga", 0.0001, 0.0029, 0.0007], ["Ga", 0.1671, 0.3341, 0.0001], ["Ga", 0.3294, 0.6698, 0.0026], ["Ga", 0.3305, 0.1688, 0.0008], ["Ga", 0.5024, 0.5034, 0.9976], ["Ga", 0.6627, 0.834, 0.0012], ["Ga", 0.4985, 0.0038, 0.0006], ["Ga", 0.6629, 0.3337, 0.9973], ["Ga", 0.8312, 0.6714, 0.9998], ["Ga", 0.8299, 0.1664, 0.9986], ["N", 0.1618, 0.6667, 0.0157], ["N", 0.3316, 0.0008, 0.0144], ["N", 0.1643, 0.1668, 0.0151], ["N", 0.3346, 0.5025, 0.0127], ["N", 0.4989, 0.8378, 0.0149], ["N", 0.5001, 0.3377, 0.0135], ["N", 0.6642, 0.6679, 0.014], ["N", 0.8315, 0.0008, 0.0133], ["N", 0.6669, 0.1695, 0.0132], ["N", 0.8291, 0.5018, 0.0122], ["N", 0.9963, 0.8362, 0.0148], ["N", 0.9975, 0.3312, 0.0134], ["Ga", 0.1655, 0.6662, 0.0575], ["Ga", 0.3335, 0.0003, 0.057], ["Ga", 0.1665, 0.1665, 0.0571], ["Ga", 0.334, 0.4997, 0.0562], ["Ga", 0.5001, 0.8344, 0.0572], ["Ga", 0.5008, 0.3347, 0.056], ["Ga", 0.666, 0.6661, 0.0566], ["Ga", 0.8333, 0.0005, 0.0564], ["Ga", 0.6673, 0.1676, 0.0562], ["Ga", 0.8324, 0.4999, 0.0557], ["Ga", 0.999, 0.8336, 0.0572], ["Ga", 0.9996, 0.3329, 0.0562], ["N", 0.0, 0.5, 0.0707], ["N", 0.1667, 0.8333, 0.0707], ["N", 0.0, 0.0, 0.0707], ["N", 0.1667, 0.3333, 0.0707], ["N", 0.3333, 0.6667, 0.0707], ["N", 0.3333, 0.1667, 0.0707], ["N", 0.5, 0.5, 0.0707], ["N", 0.6667, 0.8333, 0.0707], ["N", 0.5, 0.0, 0.0707], ["N", 0.6667, 0.3333, 0.0707], ["N", 0.8333, 0.6667, 0.0707], ["N", 0.8333, 0.1667, 0.0707], ["Ga", 0.0, 0.5, 0.1135], ["Ga", 0.1667, 0.8333, 0.1135], ["Ga", 0.0, 0.0, 0.1135], ["Ga", 0.1667, 0.3333, 0.1135], ["Ga", 0.3333, 0.6667, 0.1135], ["Ga", 0.3333, 0.1667, 0.1135], ["Ga", 0.5, 0.5, 0.1135], ["Ga", 0.6667, 0.8333, 0.1135], ["Ga", 0.5, 0.0, 0.1135], ["Ga", 0.6667, 0.3333, 0.1135], ["Ga", 0.8333, 0.6667, 0.1135], ["Ga", 0.8333, 0.1667, 0.1135], ["N", 0.1667, 0.6667, 0.1274], ["N", 0.3333, 1.0, 0.1274], ["N", 0.1667, 0.1667, 0.1274], ["N", 0.3333, 0.5, 0.1274], ["N", 0.5, 0.8333, 0.1274], ["N", 0.5, 0.3333, 0.1274], ["N", 0.6667, 0.6667, 0.1274], ["N", 0.8333, 1.0, 0.1274], ["N", 0.6667, 0.1667, 0.1274], ["N", 0.8333, 0.5, 0.1274], ["N", 0.0, 0.8333, 0.1274], ["N", 1.0, 0.3333, 0.1274], ["Ga", 0.1667, 0.6667, 0.1702], ["Ga", 0.3333, 1.0, 0.1702], ["Ga", 0.1667, 0.1667, 0.1702], ["Ga", 0.3333, 0.5, 0.1702], ["Ga", 0.5, 0.8333, 0.1702], ["Ga", 0.5, 0.3333, 0.1702], ["Ga", 0.6667, 0.6667, 0.1702], ["Ga", 0.8333, 1.0, 0.1702], ["Ga", 0.6667, 0.1667, 0.1702], ["Ga", 0.8333, 0.5, 0.1702], ["Ga", 0.0, 0.8333, 0.1702], ["Ga", 1.0, 0.3333, 0.1702], ["N", 0.0, 0.5, 0.1842], ["N", 0.1667, 0.8333, 0.1842], ["N", 0.0, 0.0, 0.1842], ["N", 0.1667, 0.3333, 0.1842], ["N", 0.3333, 0.6667, 0.1842], ["N", 0.3333, 0.1667, 0.1842], ["N", 0.5, 0.5, 0.1842], ["N", 0.6667, 0.8333, 0.1842], ["N", 0.5, 0.0, 0.1842], ["N", 0.6667, 0.3333, 0.1842], ["N", 0.8333, 0.6667, 0.1842], ["N", 0.8333, 0.1667, 0.1842], ["Ga", 0.0, 0.5, 0.2269], ["Ga", 0.1667, 0.8333, 0.2269], ["Ga", 0.0, 0.0, 0.2269], ["Ga", 0.1667, 0.3333, 0.2269], ["Ga", 0.3333, 0.6667, 0.2269], ["Ga", 0.3333, 0.1667, 0.2269], ["Ga", 0.5, 0.5, 0.2269], ["Ga", 0.6667, 0.8333, 0.2269], ["Ga", 0.5, 0.0, 0.2269], ["Ga", 0.6667, 0.3333, 0.2269], ["Ga", 0.8333, 0.6667, 0.2269], ["Ga", 0.8333, 0.1667, 0.2269], ["N", 0.1667, 0.6667, 0.2409], ["N", 0.3333, 1.0, 0.2409], ["N", 0.1667, 0.1667, 0.2409], ["N", 0.3333, 0.5, 0.2409], ["N", 0.5, 0.8333, 0.2409], ["N", 0.5, 0.3333, 0.2409], ["N", 0.6667, 0.6667, 0.2409], ["N", 0.8333, 1.0, 0.2409], ["N", 0.6667, 0.1667, 0.2409], ["N", 0.8333, 0.5, 0.2409], ["N", 0.0, 0.8333, 0.2409], ["N", 1.0, 0.3333, 0.2409], ["H", 0.3333, 1.0, 0.2632], ["H", 0.1667, 0.1667, 0.2632], ["H", 0.3333, 0.5, 0.2632], ["H", 0.5, 0.8333, 0.2632], ["H", 0.6667, 0.6667, 0.2632], ["H", 0.6667, 0.1667, 0.2632], ["H", 0.8333, 0.5, 0.2632], ["H", 0.0, 0.8333, 0.2632], ["H", 1.0, 0.3333, 0.2632], ["O", 0.1337, 0.9383, 0.8], ["O", 0.4042, 0.4106, 0.7036], ["O", 0.8463, 0.329, 0.698], ["O", 0.624, 0.5878, 0.7463], ["O", 0.0205, 0.5124, 0.9608], ["O", 0.9944, 0.9447, 0.7419], ["Sc", 0.6736, 0.1659, 0.6772], ["O", 0.6986, 0.2322, 0.9066], ["O", 0.3564, 0.2966, 0.8134], ["O", 0.8544, 0.6509, 0.6552], ["Al", 0.3076, 0.9947, 0.7863], ["O", 0.2059, 0.3397, 0.7608], ["O", 0.7129, 0.8917, 0.8488], ["O", 0.6667, 0.322, 0.6534], ["Al", 0.8442, 0.7029, 0.8906], ["Sc", 0.689, 0.6704, 0.6753], ["Al", 0.4887, 0.2708, 0.8244], ["O", 0.2409, 0.2092, 0.8971], ["Al", 0.6646, 0.69, 0.9428], ["O", 0.1933, 0.3644, 0.6512], ["O", 0.7678, 0.5356, 0.9068], ["O", 0.4864, 0.276, 0.9157], ["Al", 0.2438, 0.2332, 0.7834], ["O", 0.1778, 0.8713, 0.6534], ["O", 0.1932, 0.7086, 0.9133], ["Al", 0.3466, 0.918, 0.8433], ["O", 0.6745, 0.9842, 0.6912], ["Al", 0.8098, 0.0685, 0.8592], ["O", 0.2362, 0.7597, 0.8627], ["O", 0.4421, 0.8547, 0.7113], ["O", 0.3073, 0.8465, 0.8074], ["O", 0.4855, 0.7944, 0.9117], ["Al", 0.4817, 0.8376, 0.9471], ["O", 0.1854, 0.7201, 0.7494], ["O", 0.5214, 0.6734, 0.6955], ["O", 0.986, 0.1228, 0.856], ["O", 0.195, 0.4619, 0.6993], ["Sc", 0.6347, 0.2286, 0.7755], ["O", 0.1207, 0.8081, 0.9627], ["O", 0.0171, 0.8199, 0.908], ["O", 0.8474, 0.1488, 0.9579], ["Al", 0.0162, 0.1684, 0.9459], ["Sc", 0.0147, 0.9888, 0.8275], ["O", 0.3364, 0.0108, 0.9128], ["O", 0.7191, 0.912, 0.7455], ["Al", 0.1529, 0.6705, 0.949], ["O", 0.6445, 0.6324, 0.8145], ["O", 0.9248, 0.1871, 0.7499], ["Al", 0.3967, 0.1363, 0.7336], ["Sc", 0.4965, 0.333, 0.6757], ["Al", 0.9076, 0.0342, 0.7328], ["O", 0.6417, 0.3003, 0.9579], ["O", 0.9518, 0.1207, 0.6979], ["O", 0.1715, 0.3007, 0.9607], ["O", 0.9722, 0.971, 0.6522], ["Al", 0.8071, 0.347, 0.8254], ["Sc", 0.3089, 0.6313, 0.8893], ["O", 0.9844, 0.2257, 0.9124], ["O", 0.834, 0.1497, 0.6518], ["O", 0.5267, 0.5235, 0.9563], ["O", 0.1741, 0.531, 0.7997], ["Sc", 0.1351, 0.3006, 0.8807], ["Al", 0.6148, 0.9685, 0.7279], ["Al", 0.857, 0.2976, 0.7366], ["Al", 0.58, 0.7335, 0.831], ["Al", 0.6206, 0.8291, 0.886], ["Al", 0.994, 0.596, 0.7451], ["O", 0.3513, 0.1621, 0.6519], ["O", 0.2349, 0.9451, 0.7051], ["Al", 0.5123, 0.819, 0.6759], ["O", 0.3702, 0.6697, 0.6548], ["O", 0.3219, 0.7108, 0.9636], ["O", 0.7357, 0.0195, 0.8956], ["O", 0.675, 0.144, 0.739], ["O", 0.922, 0.52, 0.8335], ["Al", 0.611, 0.1535, 0.8714], ["O", 0.8689, 0.851, 0.7975], ["O", 0.8035, 0.4294, 0.7487], ["O", 0.5037, 0.229, 0.8618], ["O", 0.475, 0.1534, 0.6976], ["O", 0.9754, 0.4717, 0.6547], ["Al", 0.1972, 0.4602, 0.7371], ["Al", 0.0001, 0.861, 0.7727], ["Al", 0.3401, 0.501, 0.6731], ["O", 0.8881, 0.7482, 0.8539], ["O", 0.6215, 0.8112, 0.9611], ["O", 0.5357, 0.2969, 0.748], ["Al", 0.6719, 0.3718, 0.9215], ["O", 0.9705, 0.6393, 0.7068], ["Sc", 0.3473, 0.347, 0.9319], ["O", 0.1526, 0.4743, 0.8629], ["O", 0.716, 0.7504, 0.906], ["O", 0.3385, 0.1694, 0.9617], ["O", 0.0337, 0.4486, 0.7464], ["Al", 0.2962, 0.8537, 0.7266], ["O", 0.8322, 0.836, 0.6943], ["O", 0.4835, 0.686, 0.8632], ["O", 0.5242, 0.7678, 0.7971], ["O", 0.2922, 0.4615, 0.9089], ["O", 0.6676, 0.3732, 0.8137], ["O", 0.279, 0.1215, 0.7618], ["Sc", 0.0284, 0.2995, 0.7848], ["Sc", 0.825, 0.6363, 0.8172], ["Al", 0.8623, 0.504, 0.6793], ["O", 0.6688, 0.8346, 0.6518], ["Al", 0.3367, 0.0115, 0.6707], ["O", 0.008, 0.0071, 0.9579], ["Al", 0.4483, 0.1276, 0.9415], ["O", 0.4798, 0.9802, 0.6552], ["O", 0.9387, 0.6787, 0.773], ["Al", 0.836, 0.9872, 0.6721], ["Sc", 0.3232, 0.6996, 0.7812], ["O", 0.5058, 0.9837, 0.8611], ["O", 0.3663, 0.6013, 0.747], ["Sc", 0.0157, 0.8355, 0.6841], ["O", 0.4963, 0.4972, 0.6519], ["Al", 0.6706, 0.46, 0.7355], ["Al", 0.8038, 0.1629, 0.9198], ["Sc", 0.6781, 0.7555, 0.7751], ["Al", 0.1967, 0.8519, 0.8934], ["O", 0.4967, 0.0015, 0.9588], ["Al", 0.9999, 0.8477, 0.9452], ["O", 0.8283, 0.7235, 0.9599], ["O", 0.3982, 0.9886, 0.7529], ["Sc", 0.0189, 0.3172, 0.6764], ["O", 0.4646, 0.1201, 0.8048], ["O", 0.2454, 0.9901, 0.8621], ["O", 0.6903, 0.4844, 0.6968], ["O", 0.8305, 0.2744, 0.7938], ["Al", 0.3495, 0.1426, 0.8863], ["O", 0.7699, 0.209, 0.8513], ["Al", 0.4759, 0.5627, 0.7261], ["Sc", 0.124, 0.5942, 0.8356], ["O", 0.0738, 0.1548, 0.8008]]}, "definitions": "The barrier for holes is the channel's valence edge less the insulator's, and that for electrons is the insulator's conduction edge less the channel's. By our own rule, the glass's valence edge passes over one filled level for every 20 anions, which in oxides usually puts it 0.2 to 0.7 eV under the highest, and with nitrogen can put it further. Its conduction edge passes over up to as many empty levels that are spread over fewer than ten atoms.", "run_times": ["r²SCAN and HSE06 on the channel's crystal (4 atoms): 11 s on 16 vCPUs (Intel Xeon).", "melt, quench and vibrations of the glass with PET-MAD, 6 runs (115 atoms): 1,125 to 2,298 s each on 4 vCPUs (AMD EPYC, Intel Xeon).", "r²SCAN relaxation of the glass in the DFT code, 6 runs (115 atoms): 76 to 217 s each on 16 vCPUs (AMD EPYC, Intel Xeon).", "levels of the glass in the DFT code, once with HSE06 and twice with dielectric-dependent PBE0, 6 runs (115 atoms): 185 to 466 s each on 16 vCPUs (AMD EPYC, Intel Xeon).", "melt and quench of the insulator on the channel with PET-MAD, 10 runs (302 atoms): 669 to 1,725 s each on 16 vCPUs (AMD EPYC, Intel Xeon).", "r²SCAN relaxation of the stack in the DFT code, 10 runs (392 atoms): 335 to 822 s each on 16 vCPUs (AMD EPYC, Intel Xeon)."]}